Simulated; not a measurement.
{"formula": "Th2S5", "space_group": "Pbcn", "property": "elastic stiffness", "method": {"name": "r²SCAN, from the stresses under strains of about 1% with the atoms relaxed, at 0 K", "program": "dft", "known_error": "In our tests of r²SCAN on semiconductors and insulators without moments, the bulk modulus was typically 6% from the measured one (167 crystals), and the shear modulus 4%, mostly too high (57)."}, "notes": ["The constants are the independent ones, in Voigt's notation, with x along a and y in the plane of a and b.", "The first three moduli are a polycrystal's, as Hill's means of Reuss's and Voigt's bounds, and they give the sound speeds and the Debye temperature. The hydrostatic bulk modulus is a single crystal's, in the limit of zero pressure. The minimum conductivity is Cahill's estimate of what vibrations alone would carry in the same solid fully disordered, at high temperature, and isn't the crystal's.", "An elastically stable crystal can still have unstable vibrations.", "The values leave out spin–orbit coupling.", "The remaining notes are on the crystal's structure and ground state.", "The gap in r²SCAN is typically 20 to 30% too narrow, by our tests."], "structure": {"cell": {"a": 7.646, "b": 10.226, "c": 7.686}, "sites": [["Th", "8d", 0.2325, 0.1461, 0.0203], ["S", "4c", 0, 0.7517, 0.25], ["S", "8d", 0.0978, 0.3986, 0.1506], ["S", "8d", 0.1381, 0.1082, 0.389]], "relaxed_in": "r²SCAN", "starting_structure": "a calculated one from the Materials Project"}, "values": {"bulk_modulus_GPa": 101, "shear_modulus_GPa": 48.7, "young_modulus_GPa": 126, "poisson_ratio": 0.29, "elastically_stable": true, "elastic_constants_GPa": {"C11": 161, "C12": 68.8, "C13": 71.6, "C22": 177, "C23": 74.1, "C33": 148, "C44": 43.2, "C55": 71.1, "C66": 43.7}, "density_g_per_cm3": 6.9, "hydrostatic_bulk_modulus_GPa": 101, "bulk_modulus_bounds_GPa": [101, 102], "shear_modulus_bounds_GPa": [47.6, 49.7], "universal_anisotropy_index": 0.22, "bulk_over_shear_modulus": 2.08, "young_moduli_along_x_y_z_GPa": [119, 131, 104], "linear_compressibilities_along_x_y_z_per_TPa": [3.35, 2.78, 3.74], "longitudinal_sound_speed_km_per_s": 4.91, "transverse_sound_speed_km_per_s": 2.66, "mean_sound_speed_km_per_s": 2.96, "debye_temperature_K": 318, "minimum_lattice_thermal_conductivity_W_per_m_K": 0.74}, "measured": ["Measured: density 6.92 g/cm³ (pycnometry)."], "ground_state": {"method": "r²SCAN", "program": "dft", "energy_above_hull_meV_per_atom": 0, "magnetic_order": "none"}, "run_times": {"this_property": ["r²SCAN relaxation in a fixed cell for the elastic constants, 7 runs (28 atoms, 36 k-points): from 15 s (3 steps) to 38 s (5 steps) on 16 vCPUs (AMD EPYC), summing to 3.5 min."]}}